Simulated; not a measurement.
{"formula": "Pb5ZrTi4O15", "space_group": "Cmm2", "property": "point defect", "of": {"defect": "N on O's site", "site": ["O", "8f", 0.2484, 0.3485, 0.3477]}, "method": {"name": "r²SCAN supercell at one k-point, searched from several starting structures in PBEsol, relaxed in VASP, given its energies by single points in our DFT code, corrected for its size, and set against HSE06's band edges", "program": "VASP 6.6.1 for the supercells' structures, with our DFT code for their energies, our DFT code for the band edges and the permittivity, our DFT code for the search for higher spins, and pydefect 0.10.1 for the correction", "known_error": "Twenty-four acceptors' levels were 0.26 eV from measured ones on average, and mostly too deep; formation energies were 0.5 eV off for Schottky and Frenkel pairs, nearly all in halides, and a like calculation of neutral oxygen vacancies was 0.8 eV off. All those tests but the oxygen vacancies' had VASP's energies for the supercells, and not our DFT code's. For those energies the cells weren't relaxed again in our DFT code, which would usually change the energies only slightly. A capture's relaxation and emission peak are more sensitive to that."}, "notes": ["N₂ and O₂ are taken as no richer than at 1000 K and 1 bar, and all else is at 0 K.", "The remaining notes are on the crystal's structure and ground state.", "The gap in r²SCAN is typically 20 to 30% too narrow, by our tests."], "caution": "Some of these results are doubtful; see the notes after them.", "structure": {"cell": {"a": 5.526, "b": 27.645, "c": 4.381}, "sites": [["Pb", "2a", 0, 0, 0], ["Pb", "4e", 0, 0.2004, -0.0056], ["Pb", "4e", 0, 0.3974, 0.9962], ["Zr", "2b", 0, 0.5, 0.4433], ["Ti", "4e", 0, 0.1025, 0.4478], ["Ti", "4e", 0, 0.2991, 0.4461], ["O", "2b", 0, 0.5, 0.8924], ["O", "4c", 0.25, 0.25, 0.3507], ["O", "4e", 0, 0.103, 0.8459], ["O", "4e", 0, 0.2997, 0.8443], ["O", "8f", 0.2403, 0.0529, 0.3517], ["O", "8f", 0.2484, 0.3485, 0.3477]], "relaxed_in": "r²SCAN", "starting_structure": "a calculated one from the Materials Project"}, "values": {"host_band_gap_eV": 3.21, "stable_charges": null, "transition_levels": [{"charges": "+3/+2", "above_valence_band_eV": null, "below_conduction_band_eV": null}, {"charges": "+2/+1", "above_valence_band_eV": null, "below_conduction_band_eV": null}, {"charges": "+1/-1", "above_valence_band_eV": null, "below_conduction_band_eV": null}], "formation_energy_with_fermi_level_at_valence_band_top_eV": {"+3": null, "+2": null, "+1": null, "0": 3.68, "-1": 4.25}, "formation_energy_with_fermi_level_in_mid_gap_eV": 2.65, "growth_for_these_energies": {"favours_the_defect": "most", "chemical_potentials_from_elements_at_0_K_eV": {"N": -1.03, "O": -2.5}, "in_equilibrium_with": ["the phases into which the crystal would decompose, in its place", "N₂ gas at 1000 K and 1 bar", "elemental Pb", "solid PbO from the Materials Project"]}, "unpaired_electrons": {"+3": null, "+2": null, "+1": 0, "-1": 0}, "capture_of_a_carrier": {"charge_before": 0, "captures": "electron", "zero_phonon_line_eV": 2.64, "relaxation_energy_eV": null, "mean_phonon_energy_meV": null, "huang_rhys_factor": null, "classical_barrier_to_nonradiative_capture_eV": null, "emission_peak_if_radiative_eV": null, "emission_width_at_300_K_eV": null}}, "ground_state": {"method": "r²SCAN", "program": "our DFT code", "energy_above_hull_meV_per_atom": 10, "magnetic_order": "none"}, "notes_on_the_results": {"notes": ["Charges from +3 to −1 were calculated, in a supercell of 100 atoms whose images lie 10.4 Å apart. There, at one mean-value k-point, away from Γ, VASP relaxed 18 defect structures with PBEsol, and then, with r²SCAN, the best at each charge that the defect held. A relaxation stops, often at its first step in the second functional, once it is predicted to gain under 4 meV more in the first or 8 meV in the second, and that gain is counted. One that runs out of steps may have up to 50 meV left. The size correction (after Kumagai and Oba) uses a static permittivity of 19 to 84 by axis. Of three sites it is on the one that is lowest at a charge of −1, by 0.12 and 0.36 eV in PBEsol. Its other charges were started only there, and on another site its levels may differ. Of the six sites that O has, only three were calculated.", "Aligned by the mean electrostatic potential, HSE06's valence-band top lies 0.38 eV below r²SCAN's, and its conduction-band bottom 0.53 eV above r²SCAN's, whose gap is 2.29 eV with the supercell's settings. These values leave out spin–orbit coupling, which narrows the ground state's gap by 0.03 eV. Unless it is said below, a deep level stays put while those edges move, so its depth changes by that edge's shift.", "The formation energies and levels are from single points in our DFT code with r²SCAN, at the same k-point, on the structures that VASP relaxed: the perfect cell's and the defect's at charges of +3, +2, +1, 0 and −1, and also as the trapped hole distorts it. The elements' energies are our DFT code's too, as the chemical potentials are. The structures, the spins, the orbitals that decide which states count and the relaxation that follows a capture are VASP's. So are r²SCAN's own gap and band edges above.", "At a charge of −1, it has 2 Ti at 1.94 Å, where O had 2 Ti at 1.99 Å. At a charge of +2, with one unpaired electron and 81% of the atoms' spin on one N and one O, it has 1 O at 1.36 Å and 1 Ti at 2.04 Å, where O had 2 Ti at 1.99 Å (of which 1 Ti is now 2.20 Å away), and lies 0.3 Å off the site, and one O atom has moved 1.2 Å towards the defect's site. At a charge of +3, with two unpaired electrons and 80% of the atoms' spin on one N and one O, it has 1 O at 1.28 Å and 1 Ti at 2.15 Å, where O had 2 Ti at 1.99 Å (of which 1 Ti is now 2.97 Å away), and lies 1.3 Å off the site.", "These energies put the crystal 10 meV per atom above its competing phases of other formulas, which is within the functional's error, so it is taken as level with them, which narrows the chemical potentials' range or fixes them.", "Where a closed shell's last filled and first empty orbitals lay close in energy and were at least partly localised, our DFT code relaxed it in r²SCAN both without spin and as a triplet. For the charge of +3, where they lay 0.87 eV apart, the triplet was then relaxed in VASP too, and there it lies 0.07 eV lower than the closed shell, and so takes its place. So the spin at +3 is unsure in r²SCAN. No state with opposed spins and no net moment was sought.", "At a charge of 0 the defect can capture an electron from the conduction-band bottom, which frees 2.64 eV. The energy that the atoms then give to phonons is too sensitive to the small forces that were left on the initial structure, so it isn't given, and nor is what follows from it. Any error in HSE06's gap passes into these energies. This capture is at the level (0/−1), 0.57 eV above the valence-band top and 2.64 eV below the conduction-band bottom. That isn't among the levels above, since the state at a charge of 0 misses being stable by 0.18 eV where it comes nearest. In that state, with one unpaired electron and 60% of the atoms' spin on one N, it has 2 Ti at 2.04 Å and 1 Pb at 2.48 Å, where O had 2 Ti at 1.99 Å and 1 Pb at 2.47 Å.", "The closed shell at a charge of +1 came out unstable beside a stable open one, from whose structure it wasn't started. So a lower form or spin of it may have been missed, and its energy and levels aren't settled.", "These numbers aren't settled, and are only for information. With the Fermi level at the valence-band top, the formation energy came out at 3.25 eV at a charge of +1.", "Its structure at a charge of +1 isn't described here, and may differ by bonds that are broken or made. Each charge's spin was chosen at a k-point that splits degenerate levels, and in PBEsol unless another came close there or a triplet was run as above, so a higher one may be the true one. Only the nearest neighbours are listed, so longer bonds may be left out. In such a compound of Pb and Ti, HSE06's gap may be too wide as well as too narrow, and the levels' depths err with it. The edges' error also passes into the formation energies of charged states, and of those with a shallow or localised carrier.", "With two or more holes, this defect may have a lower structure than the search found, since the atoms around it can then bond or move in more ways than were tried. So the values that this is likeliest to change aren't given, and the others are for the structures that were found."]}, "run_times": {"this_property": ["Our DFT code, r²SCAN single point (25 atoms, 30 k-points): 22 s on 4 vCPUs (AMD EPYC).", "Our DFT code, HSE06 single point with band energies (25 atoms, 30 k-points, bands at 4 k-points): 4.1 min on 16 vCPUs (AMD EPYC).", "Our DFT code, r²SCAN single point with band energies (25 atoms, 72 k-points, bands at 4 k-points): 44 s on 4 vCPUs (AMD EPYC).", "Our DFT code, r²SCAN DFPT Γ-point phonons, permittivity and Born charges with their ground state (25 atoms, 30 k-points, further k-points of its own for the field's response): 2.4 min on 16 vCPUs (AMD EPYC).", "Our DFT code, r²SCAN DFPT Γ-point phonons with their ground state (25 atoms, 100 k-points): 3.1 min on 16 vCPUs (AMD EPYC).", "pydefect, finite-size charge corrections, 30 runs: 2 to 6 s each on 4 vCPUs, summing to 94 s.", "Our DFT code, r²SCAN relaxation of a supercell's atoms, to compare its spins, 2 runs (100 atoms, 1 k-point): 4.0 min (4 steps) and 8.9 min (spin-polarised, 5 steps) on 4 vCPUs (Intel Xeon).", "Our DFT code, r²SCAN single point, 7 runs (100 atoms, 1 k-point): from 64 s to 3.4 min (spin-polarised, charged cell) on 4 vCPUs (Intel Xeon), summing to 15 min.", "Our DFT code, r²SCAN single point with band energies (25 atoms, 72 k-points, bands at 14 k-points): 1.7 min on 4 vCPUs (Intel Xeon).", "Its runs, timed or not, include those on the perfect crystal, and any on an element, but not those behind its hull of competing phases."]}}